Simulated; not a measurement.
{"formula": "CaFeIrP2", "space_group": "I-4m2", "property": "Bader charges", "method": {"name": "r²SCAN, with Bader's analysis of the density", "program": "our DFT code", "known_error": "In our tests on over 100 crystals, our DFT code's and VASP's mean charges of an element differed by 0.01 e in the median, and by about 0.3 e at most, in perchlorates, where our DFT code's match a calculation with all the electrons."}, "notes": ["A Bader charge is not an oxidation state: in a salt it's usually smaller, and in an alloy it also counts how the atoms share the space.", "Our own script averages the atoms' charges, and gives any maximum of the density on a bond between two like atoms of a non-metal or metalloid to those atoms.", "Electrons between the atoms, as in an electride, count as an atom's unless the density has a maximum there.", "The values leave out spin–orbit coupling.", "The remaining notes are on the crystal's structure and ground state.", "r²SCAN puts the magnetic metals Cr, Fe and Co too low in energy beside many of their compounds, so one that has been made can seem unstable, most of all where that element is among its competing phases.", "r²SCAN can give a metal moments that are too large, or that the real one lacks, and can choose the wrong order."], "values": {"mean_charges_e": {"Ca": 1.41, "Fe": 0.43, "Ir": -0.73, "P": -0.55}, "mean_basin_volumes_Å3": {"Ca": 12.5, "Fe": 11.7, "Ir": 19.6, "P": 17.3}}, "structure": {"cell": {"a": 4.014, "c": 9.74}, "sites": [["Ca", "2a", 0, 0, 0], ["Fe", "2c", 0, 0.5, 0.25], ["Ir", "2d", 0, 0.5, 0.75], ["P", "4e", 0, 0, 0.3695]], "relaxed_in": "r²SCAN", "starting_structure": "a calculated one from the Alexandria database"}, "ground_state": {"method": "r²SCAN", "program": "our DFT code", "energy_above_hull_meV_per_atom": 81, "magnetic_order": "antiferromagnetic"}, "run_times": {"this_property": ["Our DFT code, r²SCAN single point with Bader charges (10 atoms, 576 k-points, spin-polarised): 51 s on 16 vCPUs (AMD EPYC)."]}}